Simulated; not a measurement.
{"step": "Ru(Me-amd)2* → Ru(CH3NC(CH3)NCH2)(Me-amd)* + H*", "abbreviations": {"Me-amd": "N,N'-dimethylacetamidinate, C4H9N2"}, "face": "Ru(10-11)", "about": "Part of a network of reactions for the thermal atomic layer deposition of Ru on itself. The slab was cut from the crystal at rev-vdW-DF2's lattice (a = 2.711, c = 4.276 Å), and is 6.5 Å thick, with its lowest 50% of atoms held. In rev-vdW-DF2 its surface energy is 10% above that of the lowest face that was tried, (0001). In rev-vdW-DF2's tests of this slab with Cl, CO and an adatom, a finer k-mesh than the energies' moved an energy of adsorption by up to 0.02 eV (1.0%), a wider cell (where the site was the same) by 0.008 eV (0.4%), and more held layers by 0.09 eV (4.8%), where the percentages are of those energies' mean size.", "method": "Plane-wave PAW DFT in our DFT code. rev-vdW-DF2 made the structures and vibrations, from starts that learned potentials proposed, and r²SCAN+rVV10, optB88-vdW and RPBE are single points on those structures. optB88-vdW is close kin to rev-vdW-DF2, so their agreement shows little, and RPBE has no dispersion, so it binds large fragments too weakly. A star marks what is adsorbed. Each fragment is alone in its cell on a clean face, where a film that grows is crowded and rough. Energies are electronic, with no zero-point energy unless they say so. The slab is Ru96, with its lowest 48 atoms held, in a cell of 1.59 nm² by 22.5 Å, with a dipole correction. Its k-mesh is 2×2 shifted for structures and 2×2 shifted for energies, which are extrapolated from a Gaussian smearing of 0.2 eV. Each energy had a search for lower electronic states. rev-vdW-DF2's also tested for a magnet, and the other methods have spin only where it found one. Wavenumbers are with the slab held still, so by the reduced mass the stretch of a bond to one of its atoms is too low, by up to about half where that atom is much the lighter. Reactants and products are each at their lowest found, and apart, from runs that aren't among those timed here. Atoms count as bonded within 1.22 times the sum of their covalent radii plus 0.1 Å, and hollows of different stacking aren't told apart.", "search": "The learned potential PET-MAD began 18 scans and 40 guesses with the bonds half made, and refined the lowest, which it also tried at 24 other places. Another learned potential climbed from 32 copies of the lowest tops. DFT tried 2 of the lowest paths, and a lower one may exist. Moves between sites and conformers are taken to be faster than the step. One calculator jumped between all these structures, which is the likely cause of any warning on its trajectory's energy.", "known_errors": ["Against 15 barriers of small molecules on Ru, Rh, Ir and NiAl, derived from measurements (three are those of functionals that match molecular beams, one of them RPBE), the mean absolute error was 0.41 eV (46% of the mean size) in rev-vdW-DF2, 0.50 (55%) in r²SCAN+rVV10, 0.35 (39%) in optB88-vdW and 0.16 (18%) in RPBE. On average rev-vdW-DF2 put the 7 from the gas 0.56 eV (77%) too low, the 5 splittings on the surface 0.29 eV (31%) too low and the 3 recombinations 0.28 eV (22%) too high. In rev-vdW-DF2, 29 differences between them of over 0.2 eV (0.87 on average) were 58% off, and 86% had the right sign. So rev-vdW-DF2 missed our pass mark (0.2 eV and 25%, with differences under 50% off and 85% right in sign). RPBE met it. Trends between faces are barely tested. No measured case had a halogen, a precursor or a large ligand, or was on Mo or a silicide.", "In all 26 whole reactions that were checked against tabulated enthalpies (of metal halides, carbonyls and RuO₄), all four methods put the way from the gaseous precursor to the film too far uphill, by a mean 1.6 to 1.9 eV a molecule (47% to 57% of the mean size). Their spread doesn't show this error, and how it's shared among the steps is unknown.", "A random 162 steps were searched again on PET-MAD alone, about three times as hard and from another seed. In rev-vdW-DF2 its top was over 0.1 eV lower (about 14% of a typical barrier) in 24, and that much higher in 11. Only 10 of the lower ones were converged saddles that lead to the products, and those were at most 0.5 eV lower.", "As a test of the program alone, VASP made r²SCAN+rVV10 single points on the same structures for 1099 steps of smaller fragments without spin. Its barriers differed from our DFT code's by a mean 0.004 eV (0.6% of their mean size), and by at most 0.03."], "outcome": "The top is a saddle that was converged on DFT's forces, with a negative curvature along its mode. DFT relaxations from its two sides gave the structures before and after it. Those could stop at 0.05 eV/Å, so either may be a shelf and no true minimum.", "top_above_the_reactants_eV": {"rev-vdW-DF2": 0.68, "r²SCAN+rVV10": 0.68, "optB88-vdW": 0.75, "RPBE": 0.77, "range": "0.09 eV, 12% of their mean size (0.07 eV without RPBE)"}, "reaction_energy_eV": {"rev-vdW-DF2": -0.36, "r²SCAN+rVV10": -0.44, "optB88-vdW": -0.24, "RPBE": -0.21, "range": "0.23 eV, 74% of their mean size (0.20 eV without RPBE)", "signs": "agree"}, "rates": {"about": "By transition-state theory, at kT/h over the highest in free energy of the top and the two sides, with no tunnelling, diffusion or count of equivalent paths. Where two fragments meet, a constant is per site, and is to be multiplied by both coverages. The adsorbate's atoms vibrate harmonically on a rigid slab, with imaginary modes and those under 50 cm⁻¹ raised to that, which understates the entropy of what is loosely bound.", "°C": [200, 300, 400], "forward": {"rev-vdW-DF2_zero_point_change_to_the_top_eV": -0.16, "rev-vdW-DF2_prefactor_over_the_top_at_300_°C_per_s": "6.5e+12", "log10_rate_constant_per_s": {"rev-vdW-DF2": [7.2, 8.2, 9.0], "r²SCAN+rVV10": [7.2, 8.2, 9.0], "optB88-vdW": [6.5, 7.6, 8.5], "RPBE": [6.2, 7.4, 8.3], "range": [1.0, 0.8, 0.7], "range_without_RPBE": [0.7, 0.6, 0.5]}}, "backward": {"rev-vdW-DF2_zero_point_change_to_the_top_eV": 0.01, "rev-vdW-DF2_prefactor_over_the_top_at_300_°C_per_s": "1.2e+13", "log10_rate_constant_per_s": {"rev-vdW-DF2": [1.9, 3.9, 5.3], "r²SCAN+rVV10": [1.0, 3.1, 4.7], "optB88-vdW": [2.4, 4.3, 5.7], "RPBE": [2.5, 4.4, 5.7], "range": [1.5, 1.3, 1.0], "range_without_RPBE": [1.4, 1.2, 1.0]}}}, "in_rev-vdW-DF2": {"apart": {"Ru(Me-amd)2*": "Ru to 4 Ru; N to 1 Ru (×4); C to 1 Ru (×2)", "Ru(CH3NC(CH3)NCH2)(Me-amd)*": "Ru to 4 Ru; C to 1 Ru (×3); N to 1 Ru (×4)", "H*": "H to 3 Ru"}, "along_the_path": {"before": {"eV_against_the_top_on_the_structures_mesh": -0.68, "parting_C13–H16_Å": 1.11, "bonded": "Ru to 4 Ru; N to 1 Ru (×4); C to 1 Ru (×2)"}, "top": {"eV_against_the_top_on_the_structures_mesh": 0.0, "parting_C13–H16_Å": 1.54, "bonded": "Ru to 4 Ru; N to 1 Ru (×4); C to 1 Ru (×3); H to 1 Ru"}, "after": {"eV_against_the_top_on_the_structures_mesh": -0.88, "parting_C13–H16_Å": 2.83, "bonded": "Ru to 4 Ru; N to 1 Ru (×4); C to 1 Ru (×3); H to 2 Ru"}}, "at_the_top": {"bonds_to_the_slab_Å": {"Ru1–Ru(s)": [2.58, 2.63, 2.79, 2.84], "N6–Ru(s)": [2.1], "C7–Ru(s)": [2.13], "N12–Ru(s)": [2.11], "C13–Ru(s)": [2.35], "H16–Ru(s)": [1.67], "N21–Ru(s)": [2.03], "C22–Ru(s)": [2.23], "N27–Ru(s)": [2.03]}, "own_bonds_Å": {"Ru1–N6": 2.07, "C2–N6": 1.46, "N6–C7": 1.46, "C7–C8": 1.51, "Ru1–N12": 2.18, "C7–N12": 1.47, "N12–C13": 1.44, "Ru1–N21": 2.08, "C17–N21": 1.46, "N21–C22": 1.48, "C22–C23": 1.51, "Ru1–N27": 2.08, "C22–N27": 1.48, "N27–C28": 1.46}, "bader_charge_e": -0.87, "bader_charges_e": {"Ru1": 0.69, "C2": 0.32, "N6": -0.98, "C7": 0.44, "C8": 0.01, "N12": -0.98, "C13": 0.23, "C17": 0.32, "N21": -0.95, "C22": 0.42, "C23": 0.01, "N27": -0.96, "C28": 0.32}, "work_function_eV": {"clean": 5.2, "with_it": 3.86}, "d_band_centre_of_the_bonded_atoms_when_clean_eV": -1.38, "largest_move_of_a_slab_atom_Å": 0.14, "wavenumbers_cm-1": "923i 99 100 107 121 149 150 161 183 188 206 228 229 235 252 268 272 276 291 312 320 325 335 345 363 365 384 411 458 472 526 529 554 563 606 631 709 730 795 804 838 1001 1003 1007 1015 1057 1067 1072 1074 1080 1084 1115 1124 1125 1133 1153 1170 1190 1204 1339 1343 1376 1380 1382 1401 1403 1406 1407 1413 1421 1422 1427 1431 1440 1446 1903 2857 2879 2886 2893 2897 2928 2934 2952 2953 2996 2999 3001 3011 3015 3021 3027 3039", "structure_Å": "Ru1 0.00 0.00 1.80; C2 2.89 0.64 2.77; H3 2.73 1.70 2.54; H4 2.63 0.44 3.83; H5 3.97 0.43 2.62; N6 2.06 -0.16 1.87; C7 2.18 -1.62 1.95; C8 2.97 -2.20 3.10; H9 3.08 -3.29 2.99; H10 3.98 -1.78 3.11; H11 2.48 -1.99 4.08; N12 0.78 -2.03 1.80; C13 0.49 -3.38 2.19; H14 -0.59 -3.59 2.18; H15 0.90 -3.62 3.18; H16 1.40 -4.55 1.75; C17 -0.12 2.95 2.98; H18 0.97 3.04 2.88; H19 -0.36 2.63 4.01; H20 -0.56 3.94 2.80; N21 -0.61 1.98 2.01; C22 -2.07 1.73 1.92; C23 -2.95 2.46 2.91; H24 -2.88 3.54 2.77; H25 -4.00 2.18 2.75; H26 -2.68 2.22 3.96; N27 -2.05 0.25 1.99; C28 -2.92 -0.44 2.94; H29 -3.98 -0.22 2.73; H30 -2.77 -1.52 2.82; H31 -2.69 -0.14 3.97; Ru(s) 2.01 0.24 -0.19; Ru(s) 0.26 -1.89 -0.24; Ru(s) 0.00 1.98 0.07; Ru(s) -1.87 -0.29 0.04; Ru(s) 2.89 -2.25 0.04; Ru(s) 1.06 -4.37 0.13; Ru(s) -2.62 2.25 -0.18"}}, "notes": ["Whatever has over nine atoms other than H is in a wider cell than the rest. Each energy is taken against its own cell's clean slab."], "run_times": ["a search for a fragment's poses with the learned potential PET-MAD (127 atoms): 993 s on 16 vCPUs (AMD EPYC).", "a search for a step's saddles with the learned potential PET-MAD (127 atoms): 1,245 s on 16 vCPUs (Intel Xeon).", "rev-vdW-DF2 search for a saddle and its ends in our DFT code, with the learned potential PET-MAD choosing the steps (127 atoms): 2,071 s on 16 vCPUs (Intel Xeon).", "rev-vdW-DF2 relaxation of a slab in our DFT code (96 atoms): 107 s on 16 vCPUs (Intel Xeon).", "rev-vdW-DF2 single point on a slab in our DFT code, with a search for lower electronic states, 3 runs (96 to 127 atoms): 80 to 923 s each on 16 vCPUs (AMD EPYC, Intel Xeon).", "r²SCAN+rVV10 single point on a slab in our DFT code, with a search for lower electronic states, 2 runs (96 to 127 atoms): 303 to 357 s each on 16 vCPUs (Intel Xeon).", "optB88-vdW single point on a slab in our DFT code, with a search for lower electronic states, 2 runs (96 to 127 atoms): 49 to 66 s each on 16 vCPUs (AMD EPYC).", "RPBE single point on a slab in our DFT code, with a search for lower electronic states, 2 runs (96 to 127 atoms): 49 to 51 s each on 16 vCPUs (AMD EPYC).", "searches for saddles and their ends with a learned potential, and not DFT (127 atoms): 21 s on one shared H100.", "rev-vdW-DF2 force constants of an adsorbate by finite differences in our DFT code, 6 runs (127 atoms): 904 to 2,275 s each on 16 vCPUs (AMD EPYC, Intel Xeon)."]}